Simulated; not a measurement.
{"formula": "MgMn2Au4Al", "space_group": "P4/mmm", "property": "Mössbauer parameters", "of": {"nucleus": "197Au"}, "method": {"name": "r²SCAN", "program": "dft", "known_error": "Those of linear gold(I) were 11 to 38% too small, and those of square-planar gold(III) up to 1.9 mm/s off, most of all where the measured one is near zero. These runs use the DFT code's usual PAW data, as the ground state did."}, "notes": ["The hyperfine field rests on the calculated magnetic order, leaves out its orbital and dipolar parts, which can be as large, and isn't given as a value. It has hardly been tested at this nucleus, and may be several times off.", "Spin–orbit coupling is left out, which can move the gradients at and beside Au. In our tests it moved some heavy elements' by next to nothing, and Bi's in Bi₂Se₃ by over half.", "The gradients are those of the magnetic state, whose order, uneven filling of the orbitals or slight distortion can give a site a gradient or an asymmetry that the structure's symmetry forbids.", "Where the asymmetry is near 1, the signs and Vzz's axis say little.", "A range runs over a site's atoms, which the magnetic state makes differ.", "The line was fitted to shifts from −1.47 to +2.45 mm/s, so one outside that range may be further off.", "The remaining notes are on the crystal's structure and ground state.", "A non-collinear magnetic order, of which none was calculated, may be lower.", "r²SCAN can give a metal moments that are too large, or that the real one lacks, and can choose the wrong order."], "caution": "The crystal's structure or ground state is in some doubt; see the notes after the results.", "values": {"sites": {"Au": {"isomer_shift_mm_per_s": null, "quadrupole_splitting_mm_per_s": {"from": 0.24, "to": 0.27}, "Vzz_1e21_V_per_m2": {"from": 2.18, "to": 2.34}, "asymmetry": {"from": 0.53, "to": 0.81}, "Vzz_axis": "at right angles to c", "contact_hyperfine_field_T": null}}}, "structure": {"cell": {"a": 4.527, "c": 6.455}, "sites": [["Mg", "1a", 0, 0, 0], ["Mn", "1b", 0, 0, 0.5], ["Mn", "1c", 0.5, 0.5, 0], ["Au", "4i", 0, 0.5, 0.2579], ["Al", "1d", 0.5, 0.5, 0.5]], "relaxed_in": "r²SCAN", "starting_structure": "a calculated one from the Open Quantum Materials Database"}, "ground_state": {"method": "r²SCAN", "program": "dft", "energy_above_hull_meV_per_atom": 23, "magnetic_order": "antiferromagnetic", "kind_of_order_is_decided_in_this_method": false}, "notes_on_the_results": {"notes": ["The parameters are for atoms at rest. Velocities are for the γ ray of 77.3 keV. The splitting has the sign of eQVzz, for the ground level's tabulated quadrupole moment Q of +547 mb (Stone, IAEA, INDC(NDS)-0833, 2021).", "At Au the isomer shift comes out as +3.45 to +3.75 mm/s.", "At Au, a coarser mesh of k-points changes the quadrupole splitting by 0.03 mm/s.", "At Au the calculation gives a contact hyperfine field of size 16.9 to 135.1 T.", "By Löwdin's projections in the DFT code, Au's d orbitals hold 9.71 electrons, and dxy + dx²−y² − (dxz + dyz)/2 − dz² is −0.03, with z along the axis of Vzz. These counts move charge from anions to cations, so they compare only between sites with like neighbours, and to about 0.03 electron. A positive imbalance makes Vzz more positive, but uneven p orbitals, which aren't counted, often outweigh it.", "The isomer shift is against a source in Pt, from the density at the nucleus by a straight line that is fitted to the measured shifts of 12 sites. It misses those by nearly a fifth of their range, so the shift isn't given as a value.", "The remaining notes are on the crystal's structure and ground state.", "The magnetic order is undecided, since the lowest states are too close to rank with confidence.", "In its magnetic order, a distortion shifts atoms by up to 0.01 Å, which is averaged out in the structure that is given."]}, "run_times": {"this_property": ["r²SCAN single point with electric field gradients (16 atoms, 726 k-points, spin-polarised): 61 s on 16 vCPUs (Intel Xeon).", "r²SCAN single point with electric field gradients on a coarser k-mesh as a check (16 atoms, 324 k-points, spin-polarised): 2.0 min on 4 vCPUs (Intel Xeon).", "r²SCAN single point (16 atoms, 384 k-points, spin-polarised): 47 s on 16 vCPUs (AMD EPYC).", "Together these used 37 vCPU-minutes."]}}